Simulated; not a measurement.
{"formula": "Na2AgYBr6", "space_group": "R3", "property": "band gap", "method": {"name": "HSE06, without phonons or spin–orbit coupling, but for the values that name the coupling", "program": "dft"}, "notes": ["Coordinates of k are in the reciprocal axes of the conventional cell."], "structure": {"cell": {"a": 7.212, "c": 19.451}, "sites": [["Na", "3a", 0, 0, 0], ["Na", "3a", 0, 0, 0.492], ["Ag", "3a", 0, 0, 0.1955], ["Y", "3a", 0, 0, 0.687], ["Br", "9b", 0.0326, 0.3392, 0.7642], ["Br", "9b", 0.0308, 0.6753, 0.2641]], "relaxed_in": "r²SCAN+rVV10", "starting_structure": "a calculated one from the Alexandria database"}, "values": {"band_gap_eV": 4.6, "gap_type": "indirect", "valence_top_at": "zone-boundary point k = (0.5, 0, 0.5)", "conduction_bottom_at": "zone-boundary point k = (0, 0.5, 1)", "least_direct_gap_eV": 4.71, "least_direct_gap_at": "zone-boundary point k = (0, 0.5, 1)", "band_gap_with_spin_orbit_eV": 4.56}, "ground_state": {"method": "r²SCAN+rVV10", "program": "dft", "energy_above_hull_meV_per_atom": 16, "band_gap_eV": 3.69, "magnetic_order": "none"}, "notes_on_the_results": {"notes": ["The gap with spin–orbit coupling is HSE06's, less the 0.04 eV that the coupling takes from the gap in r²SCAN on this structure."], "on_the_method": {"known_error": "In our tests on ten ionic halides to which it gave 4 to 6 eV, HSE06 was 1.1 to 2.6 eV narrower than the measured band gap."}}, "run_times": {"this_property": ["HSE06 single point with band energies (10 atoms, 25 k-points, bands at 4 k-points): 19 s on 16 vCPUs (Intel Xeon).", "r²SCAN single point, 2 runs (10 atoms): 13 s (50 k-points) and 19 s (5×5×5 k-mesh) on 4 vCPUs (Intel Xeon).", "r²SCAN single point with band energies, 2 runs (10 atoms, 50 k-points): 18 s (bands at 21 k-points) and 29 s (bands at 42 k-points) on 4 vCPUs (Intel Xeon).", "r²SCAN+SOC single point with band energies (10 atoms, 50 k-points, with a search for the band edges over many further k-points): 30 s on 16 vCPUs (Intel Xeon).", "Together these used 18 vCPU-minutes.", "Of these, the runs added for a study of the band edges with spin–orbit coupling (methods run: r²SCAN, r²SCAN+SOC) used 13 vCPU-minutes.", "A calculation may also rest on runs that weren't added for it."]}}